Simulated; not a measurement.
{"formula": "Hf8In2C3N3", "space_group": "P-3m1", "property": "electric field gradients and quadrupole couplings", "method": {"name": "r²SCAN", "program": "dft", "known_error": "In our tests on 74 crystals, 83 quadrupole couplings of various elements lay typically 10% from the measured ones, and within 25% four times in five, though small ones can be far off."}, "notes": ["The gradients are for atoms at rest. Vzz is the tensor's principal value of largest size. A coupling is the size of eQVzz/h, for the isotope's tabulated quadrupole moment Q (Stone, IAEA, INDC(NDS)-0833, 2021). A site's number counts its element's sites in the structure's order.", "Spin–orbit coupling is left out, which can move the gradients at and beside Hf and In. In our tests it moved some heavy elements' by next to nothing, and Bi's in Bi₂Se₃ by over half."], "values": {"sites": {"Hf1": {"Vzz_1e21_V_per_m2": 16.9, "asymmetry": 0.0, "isotope": "177Hf", "quadrupole_coupling_size_MHz": 1375, "highest_NQR_line_MHz": 295}, "Hf2": {"Vzz_1e21_V_per_m2": 8.33, "asymmetry": 0.0, "isotope": "177Hf", "quadrupole_coupling_size_MHz": 679, "highest_NQR_line_MHz": 145}, "Hf3": {"Vzz_1e21_V_per_m2": 0.71, "asymmetry": 0.0, "isotope": "177Hf", "quadrupole_coupling_size_MHz": 57.9, "highest_NQR_line_MHz": 12.4}, "Hf4": {"Vzz_1e21_V_per_m2": 2.57, "asymmetry": 0.0, "isotope": "177Hf", "quadrupole_coupling_size_MHz": 209, "highest_NQR_line_MHz": 44.8}, "In": {"Vzz_1e21_V_per_m2": -23.3, "asymmetry": 0.0, "Vzz_axis": "along c", "isotope": "115In", "quadrupole_coupling_size_MHz": 434, "highest_NQR_line_MHz": 72.4}, "C1": {"Vzz_1e21_V_per_m2": 0.72, "asymmetry": 0.0}, "C2": {"Vzz_1e21_V_per_m2": 0.67, "asymmetry": 0.0}, "N1": {"Vzz_1e21_V_per_m2": -0.82, "asymmetry": 0.0, "isotope": "14N", "quadrupole_coupling_size_MHz": 0.405, "highest_NQR_line_MHz": 0.304}, "N2": {"Vzz_1e21_V_per_m2": -0.3, "asymmetry": 0.0, "isotope": "14N", "quadrupole_coupling_size_MHz": 0.149, "highest_NQR_line_MHz": 0.112}}}, "structure": {"cell": {"a": 3.274, "c": 25.149}, "sites": [["Hf", "2c", 0, 0, 0.1544], ["Hf", "2c", 0, 0, 0.3499], ["Hf", "2d", "1/3", "2/3", 0.0512], ["Hf", "2d", "1/3", "2/3", 0.4474], ["In", "2d", "1/3", "2/3", 0.2532], ["C", "1a", 0, 0, 0], ["C", "2d", "1/3", "2/3", 0.891], ["N", "1b", 0, 0, 0.5], ["N", "2d", "1/3", "2/3", 0.6013]], "relaxed_in": "r²SCAN", "starting_structure": "a calculated one from the Open Quantum Materials Database"}, "ground_state": {"method": "r²SCAN", "program": "dft", "energy_above_hull_meV_per_atom": 44, "magnetic_order": "none"}, "notes_on_the_results": {"notes": ["By Löwdin's projections, In's p orbital along the axis of Vzz holds 1.04 electrons, and the two across it 0.64 each on average. These counts move charge from anions to cations, so they compare only between sites with like neighbours, and to about 0.03 electron. In our tests such counts followed large changes of a gradient, but not always those of about 10%.", "At Hf1, Hf2, Hf3, Hf4, C1, C2, N1 and N2, a coarser mesh of k-points may change the gradient by up to a quarter, or by 0.04 × 10²¹ V/m² where it is small."]}, "run_times": {"this_property": ["r²SCAN single point with electric field gradients, 2 runs (16 atoms): 7 s (450 k-points) and 32 s (900 k-points) on 16 vCPUs.", "r²SCAN single point (16 atoms, 450 k-points): 19 s on 16 vCPUs (Intel Xeon).", "Together these used 15 vCPU-minutes."]}}